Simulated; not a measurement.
{"formula": "K2SnCl6", "space_group": "Fm-3m", "property": "band gap", "method": {"name": "HSE06, without phonons or spin–orbit coupling, but for the values that name the coupling", "program": "dft", "known_error": "In our tests on 31 oxides and halides of Zn, Cd, Ga, In, Ge, Sn or Sb, HSE06's gap was nearly always narrower than the measured one, by 0.55 eV on average."}, "notes": ["The change that spin–orbit coupling makes to the gap is from HSE06 made self-consistent with it.", "The remaining notes are on the crystal's structure and ground state.", "A real form can lie above another if it is made at high pressure or temperature. DFT can also misrank two forms, as r²SCAN puts rutile above anatase, and hcp Co above bcc."], "caution": "The crystal's structure or ground state is in some doubt; see the notes after the results.", "values": {"band_gap_eV": 3.72, "gap_type": "direct", "valence_top_at": "Γ", "conduction_bottom_at": "Γ", "least_direct_gap_eV": 3.72, "band_gap_with_spin_orbit_eV": 3.7, "least_direct_gap_with_spin_orbit_eV": 3.7}, "structure": {"cell": {"a": 9.882}, "sites": [["K", "8c", 0.25, 0.25, 0.25], ["Sn", "4a", 0, 0, 0], ["Cl", "24e", 0.2465, 0, 0]], "relaxed_in": "r²SCAN+rVV10", "starting_structure": "a measured one from the Crystallography Open Database"}, "ground_state": {"method": "r²SCAN+rVV10", "program": "dft", "energy_above_hull_meV_per_atom": 6, "band_gap_eV": 2.86, "band_gap_with_spin_orbit_eV": 2.84, "magnetic_order": "none"}, "notes_on_the_results": {"notes": ["The remaining notes are on the crystal's structure and ground state.", "The crystal lies 6 meV per atom above another structure of this formula, one from the Materials Project in space group P2_1/c."]}, "run_times": {"this_property": ["HSE06 single point, 2 runs (9 atoms): 8 s (16 k-points) and 10 s (4×4×4 k-mesh) on 16 vCPUs (AMD EPYC).", "HSE06+SOC single point (9 atoms, 16 k-points): 21 s on 16 vCPUs (AMD EPYC).", "Together these used 10 vCPU-minutes."]}}